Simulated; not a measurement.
{"formula": "KAmO4", "space_group": "C2/c", "property": "refractive index and optical absorption", "method": {"name": "r²SCAN by independent particles, moved to HSE06's gap, without excitons, local fields, phonons or spin–orbit coupling", "program": "dft", "known_error": "We have no test on magnets, and in our tests on 54 other crystals with direct gaps over 1.2 eV, it missed the refractive index measured below the gap by 3% on average."}, "notes": ["Spin–orbit coupling, which is left out, splits a partly filled f shell, and may change the gap and this spectrum markedly.", "The onsets share the error of HSE06's gap. We have no test on such magnets, and in our tests on four magnetic dioxides of actinides HSE06 missed the measured gap by 0.3 eV on average.", "The remaining notes are on the crystal's structure and ground state.", "Rough estimates, from structures that learned potentials relaxed, put some other structures of this formula higher, and DFT didn't calculate them.", "Nearly all the compounds of Am from which the hull is built are copies of like elements' compounds, so a missing competing phase is likelier than usual.", "A partly filled 5f shell has several states in r²SCAN, and a calculation can end in one that is up to 0.1 eV per atom above the lowest, with another gap and another ranking of the magnetic orders. In our tests against measurement, r²SCAN bound trivalent americium too weakly, by about 0.8 eV for each Am atom, and tetravalent by 0.4. So it can make americium divalent where it really isn't.", "r²SCAN puts the filled 5f levels of americium too high and the empty ones too low, so the real gap may be much wider than r²SCAN's, as it was by 1.5 to 2 eV in our tests of three dioxides.", "With spin–orbit coupling a gap in r²SCAN is usually too narrow, so it needn't be nearer the real one than the gap without.", "r²SCAN can choose the wrong magnetic order, or give one to a crystal that really has none."], "caution": "Some of these results are doubtful; see the notes after them.", "structure": {"cell": {"a": 12.598, "b": 5.487, "c": 5.759, "beta": 110.89}, "sites": [["K", "4e", 0, 0.201, 0.25], ["Am", "4c", 0.25, 0.25, 0], ["O", "8f", 0.1151, 0.3877, 0.9414], ["O", "8f", 0.1843, -0.0487, 0.1845]], "relaxed_in": "r²SCAN", "starting_structure": "a guess, made by putting other elements into another crystal's structure, with its cell estimated from like compounds, by learned potentials and a fit to DFT's volumes"}, "values": {"refractive_index_at_long_wavelengths": 2.46, "electronic_permittivity": 6.06, "refractive_index_at_589_nm": 2.77, "refractive_index_at_589_nm_by_polarisation": {"along b": 2.53, "nearly perpendicular to the bc plane": 2.61, "at 3° from c": 3.16}, "birefringence_at_long_wavelengths": 0.371, "birefringence_at_589_nm": 0.633, "abbe_number": null, "onset_of_direct_absorption_at_1_per_μm_eV": 1.43, "onset_above_band_gap_eV": 0.0, "onset_of_direct_absorption_at_10_per_μm_eV": 1.47, "direct_absorption_at_589_nm_per_μm": 9.5, "efficiency_of_an_ideal_solar_cell_0.5_μm_thick_by_direct_absorption_percent": 32.9}, "ground_state": {"method": "r²SCAN", "program": "dft", "energy_above_hull_meV_per_atom": 88, "magnetic_order": "antiferromagnetic", "kind_of_order_is_decided_in_this_method": false}, "notes_on_the_results": {"notes": ["Every transition is moved up by 0.87 eV, which makes the least direct gap 1.43 eV, as in HSE06. That is also its band gap.", "The transition across r²SCAN's least direct gap is forbidden or nearly so: its Kane energy 2|p|²/m is under 0.01 eV. No transition at that point up to 3.0 eV higher has a mean Kane energy of 1 eV. But absorption is strong just above that gap, so the transition across the least direct gap doesn't describe the edge.", "Some polarisation reaches 1 per μm at 1.43 eV, and at 2.07 eV all of them do, a spread of 0.64 eV. The first polarisation lies at 4° from c and the last perpendicular to the bc plane, 86° apart.", "Up to 8 eV, the mean ε₂, smoothed by 0.1 eV, has 6 peaks, of which the lowest in energy and the most prominent are 3.2 at 1.6 eV, 4.2 at 2.3 eV, 4.3 at 4.3 eV and 4.1 at 5.9 eV.", "Light of 589 nm lies above the direct gap, so the index there is the real part of a complex one, which we haven't tested and which can change fast with the wavelength. The mean index doesn't rise from 656 nm to 486, where it is 2.72 and 2.18, so it has no Abbe number.", "Sunlight (AM1.5G) offers 31.7 mA/cm² above the band gap of 1.43 eV, of which a film 500 nm thick on a mirror, with no reflection at its front, absorbs 31.5. With only the radiative loss of a perfect absorber with that gap, a film's efficiency would be 32.9%. That is as uncertain as the absorption near the edge.", "The shift exceeds the gap that it corrects, so the strength of the absorption near the edge is uncertain. Where that absorption is strong, the index is uncertain too, even at long wavelengths. In a magnet one shift for all transitions is crude, and those within an ion's own shell, which colour many such crystals, are missing. With Am, spin–orbit coupling could lower the edge by anything from almost nothing to about 1.2 eV, and no value from this spectrum is corrected for that. If p, d or f levels of Am form a band edge, spin–orbit coupling mixes them, which can brighten a weak or forbidden transition, though not one that parity forbids, and can shrink the spread between polarisations. r²SCAN misplaces the f levels of Am, so the transitions from or to them are unreliable.", "The remaining notes are on the crystal's structure and ground state.", "The ground state's moments on americium are the spins alone, without the orbital moments that spin–orbit coupling brings. The real moments on americium, and their order, may be quite different, or they may vanish.", "The magnetic order is undecided, since the lowest states are too close to rank with confidence."]}, "run_times": {"this_property": ["HSE06 single point with band energies (24 atoms, 24 k-points, bands at 6 k-points, spin-polarised): 16 min on 16 vCPUs (Intel Xeon).", "PBEsol+U single point, 3 runs (24 atoms, 8 k-points, spin-polarised): 35 to 69 s each on 4 vCPUs (Intel Xeon), summing to 2.8 min.", "PBEsol+U search for the lowest filling of the orbitals (24 atoms, 8 k-points, spin-polarised, light settings): 43 s on 4 vCPUs (Intel Xeon).", "HSE06 single point (24 atoms, 24 k-points, spin-polarised): 7.7 min on 16 vCPUs (Intel Xeon).", "r²SCAN single point with independent-particle optics, 2 runs (24 atoms, 120 k-points, spin-polarised): 2.4 min (1 k-point for the optics, 80 empty bands) and 37 min (125 empty bands, k·p interpolation between the k-points) on 16 vCPUs (Intel Xeon).", "Together these used 17 vCPU-hours."]}}